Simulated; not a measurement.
{"formula": "FeHf(SO4)3", "space_group": "Cc", "property": "phonon spectrum", "method": {"name": "harmonic phonons by finite displacements in r²SCAN+U", "program": "Our DFT code for the forces and phonopy 4.13 for the interpolation, with our own scripts for the force constants and sums", "known_error": "In our tests of r²SCAN, 11 of 136 crystals with a measured structure had an imaginary mode, and in 7 crystals whose lowest mode was at 20i to 73i cm⁻¹, VASP's lay within 9 cm⁻¹ of it."}, "notes": ["The force constants are from frozen waves at 6 distinct wavevectors, on a superlattice that is at least 17 Å across.", "The LO–TO splitting is from Born charges and ε∞ found by perturbation theory in our DFT code with PBEsol+U, on the crystal as relaxed in PBEsol+U, with a U of 3.5 eV on Fe, so the longitudinal modes and the highest frequency are less sure than the rest.", "The zone's boundary is listed only where a wave doubles the cell.", "The dispersion's lines are in the reciprocal axes of the conventional cell, and run from Γ up to the wave that doubles the primitive cell. A point with * is interpolated, which is least sure for the lowest branches, and can make a real mode imaginary. At ζ = 0 the longitudinal modes have their shift for that direction. Only the lowest and the highest modes are listed, and … stands for the rest.", "A negative frequency is an imaginary one.", "Wavevectors q are in the reciprocal axes of the conventional cell.", "The values leave out spin–orbit coupling.", "The remaining notes are on the crystal's structure and ground state.", "In our tests on oxides, the gap in r²SCAN with a U missed measured ones by 0.5 eV on average, and was about as often too wide as too narrow.", "r²SCAN+U can choose the wrong magnetic order, or give one to a crystal that really has none.", "With a U, an order of the d orbitals can distort a crystal far more than it really does."], "caution": "Some of these results are doubtful; see the notes after them.", "structure": {"cell": {"a": 15.127, "b": 8.747, "c": 9.151, "beta": 124.34}, "sites": [["Fe", "4a", 0, 0.2479, 0], ["Hf", "4a", 0.2153, 0.2493, 0.6226], ["S", "4a", 0.1051, 0.034, 0.805], ["S", "4a", 0.2533, 0.3986, 0.3161], ["S", "4a", 0.461, 0.0982, 0.7974], ["O", "4a", 0.024, 0.0568, 0.1564], ["O", "4a", 0.0599, 0.142, 0.8639], ["O", "4a", 0.06, 0.3222, 0.4435], ["O", "4a", 0.1573, 0.3235, 0.1753], ["O", "4a", 0.1704, 0.1181, 0.7542], ["O", "4a", 0.1842, 0.0687, 0.4541], ["O", "4a", 0.2429, 0.4317, 0.7846], ["O", "4a", 0.2646, 0.3777, 0.4887], ["O", "4a", 0.3479, 0.3454, 0.3284], ["O", "4a", 0.3705, 0.1743, 0.7933], ["O", "4a", 0.4467, 0.1211, 0.6286], ["O", "4a", 0.4652, 0.0621, 0.3382]], "relaxed_in": "r²SCAN+U (U = 2.5 eV on Fe)", "starting_structure": "a guess, made by putting other elements into another crystal's structure, and relaxing or resizing it with learned potentials"}, "values": {"has_imaginary_modes": true, "most_imaginary_frequency_cm-1": -25, "most_imaginary_at": "Γ", "highest_frequency_cm-1": 1359, "optical_frequencies_at_gamma_cm-1": [-25, 41, 58, 75, 79, 88, 89, 96, 98, 105, 106, 109, 112, 116, 119, 119, 124, 131, 132, 139, 144, 149, 155, 158, 168, 169, 173, 176, 187, 191, 196, 197, 224, 226, 235, 245, 258, 268, 268, 274, 277, 279, 292, 300, 328, 410, 422, 428, 433, 437, 438, 442, 442, 444, 449, 452, 453, 573, 576, 581, 585, 589, 590, 607, 610, 616, 616, 618, 621, 649, 649, 651, 661, 662, 665, 962, 966, 967, 968, 974, 998, 1010, 1027, 1039, 1041, 1085, 1131, 1132, 1167, 1171, 1174, 1197, 1211, 1237, 1243, 1264, 1278, 1289, 1359], "frequencies_at_zone_boundary_cm-1": {"q = (1/2, 1/2, 0)": [-17, 5, 46, 52, 62, 66, 68, 73, 77, 83, 89, 94, 95, 107, 110, 113, 118, 125, 125, 133, 139, 141, 146, 153, 155, 157, 161, 165, 172, 173, 180, 182, 184, 188, 194, 198, 235, 238, 253, 258, 262, 271, 276, 282, 289, 300, 325, 332, 411, 422, 426, 432, 436, 438, 441, 444, 446, 449, 452, 454, 576, 578, 583, 584, 590, 590, 611, 612, 614, 618, 619, 621, 650, 653, 654, 658, 662, 664, 961, 965, 967, 973, 1003, 1015, 1016, 1035, 1040, 1046, 1108, 1119, 1135, 1163, 1166, 1178, 1220, 1232, 1238, 1242, 1261, 1278, 1341, 1347], "q = (1, 0, 1/2)": [22, 22, 46, 46, 53, 53, 72, 72, 77, 77, 97, 97, 103, 103, 113, 113, 123, 123, 131, 131, 136, 136, 145, 145, 157, 157, 163, 163, 173, 173, 178, 178, 187, 187, 198, 198, 237, 237, 249, 249, 272, 272, 281, 281, 293, 293, 326, 326, 419, 419, 428, 428, 436, 436, 442, 442, 449, 449, 454, 454, 578, 578, 582, 582, 590, 590, 611, 611, 616, 616, 620, 620, 651, 651, 657, 657, 663, 663, 966, 966, 968, 968, 1004, 1004, 1025, 1025, 1047, 1047, 1113, 1113, 1149, 1149, 1176, 1176, 1223, 1223, 1241, 1241, 1267, 1267, 1344, 1344], "q = (1/2, 1/2, 1/2)": [26, 39, 43, 50, 53, 58, 62, 73, 79, 82, 85, 87, 93, 98, 104, 107, 115, 118, 123, 127, 133, 138, 140, 144, 149, 156, 162, 171, 174, 178, 182, 188, 192, 197, 214, 222, 225, 241, 247, 261, 269, 269, 278, 283, 285, 285, 318, 321, 418, 419, 426, 427, 435, 439, 442, 443, 446, 449, 452, 454, 576, 583, 583, 584, 587, 588, 610, 613, 615, 617, 618, 621, 651, 652, 656, 659, 662, 664, 963, 966, 967, 970, 1005, 1020, 1025, 1027, 1033, 1043, 1103, 1112, 1137, 1155, 1170, 1172, 1208, 1228, 1243, 1263, 1274, 1280, 1331, 1345], "q = (0, 0, 1/2)": [28, 28, 55, 55, 63, 63, 74, 74, 78, 78, 93, 93, 95, 95, 106, 106, 121, 121, 132, 132, 138, 138, 154, 154, 160, 160, 168, 168, 171, 171, 178, 178, 185, 185, 194, 194, 241, 241, 254, 254, 262, 262, 281, 281, 289, 289, 338, 338, 419, 419, 428, 428, 439, 439, 441, 441, 446, 446, 451, 451, 580, 580, 584, 584, 587, 587, 611, 611, 616, 616, 619, 619, 653, 653, 656, 656, 663, 663, 963, 963, 969, 969, 1014, 1014, 1028, 1028, 1040, 1040, 1123, 1123, 1132, 1132, 1164, 1164, 1230, 1230, 1248, 1248, 1268, 1268, 1343, 1343], "q = (1, 0, 0)": [33, 36, 45, 45, 53, 58, 61, 74, 75, 82, 85, 89, 93, 96, 100, 104, 112, 119, 123, 125, 130, 134, 142, 151, 156, 159, 162, 174, 174, 180, 182, 185, 195, 200, 214, 218, 234, 239, 243, 260, 265, 273, 275, 277, 291, 294, 307, 325, 413, 422, 428, 430, 436, 436, 440, 443, 447, 449, 452, 455, 574, 583, 584, 586, 587, 587, 609, 613, 615, 617, 619, 619, 651, 655, 658, 658, 661, 663, 964, 964, 966, 974, 1012, 1013, 1023, 1027, 1029, 1039, 1100, 1115, 1144, 1156, 1168, 1171, 1207, 1225, 1254, 1261, 1276, 1280, 1322, 1349]}, "dispersion_cm-1": {"(ζ, 0, 0)": {"ζ = 0": [-25, 0, 0, 0, 41, 58, 76, 79, 88, 89, 96, 98, 105, 106, 109, 112, 116, "…", 1245, 1278, 1286, 1317, 1359], "ζ = 1/2*": [27, 29, 34, 42, 48, 64, 73, 76, 79, 87, 91, 92, 97, 100, 101, "…", 1251, 1277, 1283, 1320, 1355], "ζ = 1": [33, 36, 45, 45, 53, 58, 61, 74, 75, 82, 85, 89, 93, 96, 100, 104, "…", 1261, 1276, 1280, 1322, 1349]}, "(0, ζ, 0)": {"ζ = 0": [-25, 0, 0, 0, 41, 58, 75, 79, 88, 89, 96, 98, 105, 106, 109, 113, 116, "…", 1243, 1264, 1289, 1326, 1359], "ζ = 1/2*": [-6, 32, 36, 49, 52, 63, 66, 73, 77, 82, 88, 93, 100, 103, 107, "…", 1255, 1263, 1278, 1338, 1348], "ζ = 1": [33, 36, 45, 45, 53, 58, 61, 74, 75, 82, 85, 89, 93, 96, 100, 104, "…", 1261, 1276, 1280, 1322, 1349]}, "(0, 0, ζ)": {"ζ = 0": [-25, 0, 0, 0, 41, 58, 75, 79, 88, 89, 96, 98, 105, 106, 109, 112, 116, "…", 1255, 1278, 1280, 1318, 1359], "ζ = 1/4*": [-9, 24, 35, 39, 52, 57, 70, 74, 85, 86, 93, 97, 97, 106, 109, "…", 1252, 1274, 1275, 1327, 1355], "ζ = 1/2": [28, 28, 55, 55, 63, 63, 74, 74, 78, 78, 93, 93, 95, 95, 106, 106, 121, 121, 132, 132, 138, 138, 154, 154, 160, 160, 168, 168, 171, 171, "…", 1164, 1164, 1230, 1230, 1248, 1248, 1268, 1268, 1343, 1343]}}, "density_of_states": {"bin_width_cm-1": 100, "percent_of_modes": [13, 21, 11, 2, 12, 6, 12, 0, 0, 4, 6, 6, 6, 2], "percent_imaginary": 0.2}, "mean_frequency_cm-1": null, "zero_point_energy_meV_per_atom": null, "vibrational_entropy_J_per_K_mol_atoms": null, "isochoric_heat_capacity_J_per_K_mol_atoms": null}, "ground_state": {"method": "r²SCAN+U", "program": "our DFT code", "energy_above_hull_meV_per_atom": 0, "magnetic_order": "antiferromagnetic"}, "notes_on_the_results": {"notes": ["There are imaginary modes at 2 of the 6 wavevectors that were calculated. The lowest calculated mode is 25i cm⁻¹ at Γ. It has 96% of its kinetic energy on O. O moves furthest. So the crystal would distort at 0 K, unless zero-point motion prevents it. Heat can make such a structure stable, which harmonic phonons can't show.", "The optical frequencies at Γ are without the shift of the longitudinal modes, which takes none above the highest.", "The sums over the modes don't count as values, since they need every mode to be real. With every imaginary mode, which is 0.2% of all, taken as a real one of the same size, the sums over the zone give a mean frequency of 501 cm⁻¹, a zero-point energy of 93.2 meV per atom, and at 298 K an entropy of 19.5 and a heat capacity of 16.1 J/(K·mol of atoms). The lowest gap in the spectrum runs from 300 to 307 cm⁻¹.", "The forces are those of its calculated antiferromagnetic order at 0 K.", "Its d or f orbitals are ordered, and how its modes split depends on which of their states the search found.", "The remaining notes are on the crystal's structure and ground state.", "The crystal's relaxation began in space group R3c with 34 atoms in the primitive cell, and didn't keep that symmetry."]}, "run_times": {"this_property": ["Our DFT code, r²SCAN+U single point, 462 runs (spin-polarised): from 70 s (34 atoms, 48 k-points) to 11 min (68 atoms, 24 k-points) on 16 vCPUs, summing to 36 h.", "Our DFT code, PBEsol+U single point, 3 runs (34 atoms, spin-polarised): from 29 s (24 k-points) to 2.1 min (72 k-points) on 16 vCPUs (Intel Xeon), summing to 3.5 min.", "Our DFT code, PBEsol+U search for the lowest filling of the orbitals (34 atoms, 9 k-points, spin-polarised, light settings): 6.7 min on 4 vCPUs (Intel Xeon).", "Our DFT code, PBEsol+U relaxation (34 atoms, 24 k-points, spin-polarised, 8 steps): 3.0 min on 16 vCPUs (Intel Xeon).", "Our DFT code, PBEsol+U single point with band energies, 2 runs (34 atoms, 72 k-points, spin-polarised): 2.9 min (bands at 113 k-points) and 4.8 min (bands at 93 k-points) on 16 vCPUs (Intel Xeon).", "Our DFT code, PBEsol+U DFPT permittivity and Born charges with their ground state (34 atoms, 3×3×3 k-mesh, spin-polarised): 22 min on 16 vCPUs (Intel Xeon).", "phonopy, phonon spectrum and thermal properties from given force constants (34 atoms): 22 s on 4 vCPUs (AMD EPYC).", "phonopy, phonon density of states from given force constants (34 atoms): 9 s on 4 vCPUs (AMD EPYC).", "phonopy, phonon dispersion from given force constants (34 atoms): 2 s on 4 vCPUs (AMD EPYC).", "Together these used 587 vCPU-hours."]}}